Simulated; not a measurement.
{"material": "amorphous SiO₂/largely crystalline HfO₂ with an oxide layer of 50% Be and 50% V, at 10.9×10¹⁴ cations/cm²", "family": "thinner and thicker dipole layers between amorphous silica and largely crystalline hafnia", "design": {"dopant": "V", "codopant": "Be", "share": 50, "cations": 12}, "added_cations_1e14_per_cm2": {"Be": 5.44, "V": 5.44}, "method": "Learned potentials made this structure. NEP89 quenched the two films, and PET-MAD relaxed them, and then, with every mass set to 25 u, melted the middle of the stack at 5000 K, held it at 3200 K for 4.5 ps, cooled it to 1400 K in 9 ps and then to 100 K, and relaxed it. r²SCAN at 500 eV (PAW, Γ point, dipole correction) then relaxed it for up to 12 steps, towards 0.12 eV/Å. Atoms tagged 0 stayed where the potentials put them, and those tagged 2 moved as one body. The undoped stacks' and crystalline oxides' values were calculated beforehand in the DFT code, with the same PAW files. A threshold shift is the vacuum step of a blank, which is the same stack with a layer of HfO₂, less this stack's. The blank's layer has as many cations as this one. What HSE06 adds to the blank is taken from a blank with eight. No cell was tested for whether bonds still join the silica to the hafnia.", "check_against_measurements": "At this dose the method failed its check. With La, Al and Y, mean shifts from the blank were 0.37 V off, where predicting no shift gives 0.29, though the three came out in the measured order. From the stack with no layer, which wasn't the check's zero, they were 0.20 V off. The measured values were interpolated or scaled from other doses, and the other elements and quantities are unchecked at this one. No measured shift was compared for Be. No measured shift was compared for V.", "limits": "There is no silicon channel, gate metal or fixed charge, and the layer was put at the interface by hand. The potentials have no explicit long-range electrostatics. PET-MAD's energies favour large dipoles more than r²SCAN's do, so it probably exaggerates differences between layers. The slab's free faces can set its gap. The melt's height is fixed by an assumed volume for each oxide, which the added thickness mostly repeats.", "note": "This is one small glass. Its step scatters from glass to glass by 0.6 to 1.2 V, depending on the layer, so only the mean of many is a prediction. A state's shares are as the DFT code divides it among the atoms, and another division would give other shares.", "zero_of_the_shifts": "The blank only adds HfO₂ to HfO₂, which should shift nothing, yet its vacuum step lies 0.41 ± 0.05 V from that of the stack with no layer, for an unknown cause. So the zero of these shifts is unsure by about that much, and those from the blank were mostly more negative than the measured ones. This layer's mean shift is negative from the blank and positive from the stack with no layer, so the calculation doesn't show which way it moves a threshold.", "threshold_shift_of_all_cells_V": {"mean": -0.042, "standard_error": 0.078, "cells": 124, "mean_from_the_stack_with_no_layer": 0.357}, "r2SCAN": {"vacuum_step_hafnia_less_silica_eV": -1.735, "slab_gap_eV": 2.533, "highest_filled_state_shares": {"O": 0.93, "Si": 0.01, "Hf": 0.04, "Be": 0.02, "V": 0.01}, "lowest_empty_state_shares": {"O": 0.26, "Si": 0.01, "Hf": 0.0, "Be": 0.01, "V": 0.71}, "threshold_shift_V": 1.641, "largest_force_left_eV_per_angstrom": 0.092, "dopants": {"Be": {"effective_coordination_number": 3.23, "oxygen_bond_angstrom": 1.567, "share_of_its_oxygens_on_Si": 0.19, "share_of_its_oxygens_on_Hf": 0.69}, "V": {"effective_coordination_number": 3.8, "oxygen_bond_angstrom": 1.708, "share_of_its_oxygens_on_Si": 0.29, "share_of_its_oxygens_on_Hf": 0.5}}, "Si_O_Si_bridges": 43, "oxygens_on_one_Si": 10, "O_O_bonds": 0}, "HSE06_on_that_structure": {"vacuum_step_hafnia_less_silica_eV": -1.832, "slab_gap_eV": 3.7}, "structure_from_the_learned_potentials": {"cell_angstrom": [10.5, 10.5, 30.0], "elements": "O O O O Si O O Si O O O Si O O Si O O Si O O O O O O O O O O Si O Si O Si O O Si O Si O O O O Si O Si O O Si O O Si Si Si O O Si O O O O O Si Si O Si Si O Si Si Si O O O O O O O O O O O Hf Hf O Hf Hf O O O O O O O O O O O O O Hf O Hf O Hf O O O Hf O O O O Hf O O O O O Hf O Hf O Hf Hf Hf Hf Hf Hf Hf Hf O O O Hf Hf O O Hf O O O Hf O Hf O O O O Be V O V O O Be V V O Be O O Be O Be O O O O Be V O O O O O O V", "tags": "101111010100111100110011010010011000100010010101010101110000000101001001112111112221212111222121222222121211122211112212112111112122122222221112111111111111111111111111111111111", "positions_angstrom": [[1.339, 1.734, 10.214], [8.316, 8.392, 5.512], [4.336, 4.852, 12.48], [8.587, 3.23, 16.695], [0.537, 1.39, 11.607], [8.09, 7.246, 12.558], [6.318, 6.711, 5.334], [4.146, 3.346, 13.025], [1.421, 1.264, 5.588], [6.083, 0.734, 10.462], [6.534, 1.057, 6.013], [5.37, 5.598, 6.026], [5.63, 8.644, 9.881], [4.248, 5.238, 9.79], [10.055, 9.461, 10.592], [10.343, 2.78, 12.212], [9.181, 1.003, 5.654], [1.27, 0.757, 8.885], [9.775, 0.457, 11.241], [7.678, 2.374, 11.555], [0.269, 9.429, 5.788], [5.67, 9.144, 5.82], [7.331, 0.246, 16.117], [3.294, 7.529, 9.022], [2.613, 5.385, 7.629], [6.389, 5.865, 11.125], [7.86, 4.992, 8.19], [8.038, 2.604, 7.371], [4.778, 5.772, 11.248], [3.978, 0.631, 5.789], [2.709, 4.539, 6.244], [8.502, 4.712, 12.218], [4.053, 8.271, 10.248], [3.137, 3.019, 6.542], [5.168, 0.045, 8.086], [8.206, 8.943, 8.413], [0.836, 9.805, 9.598], [0.126, 0.5, 6.171], [1.202, 4.577, 5.652], [2.591, 0.856, 7.958], [5.004, 2.4, 12.047], [9.595, 8.329, 7.834], [6.825, 8.054, 6.095], [4.11, 7.248, 11.496], [2.78, 1.459, 6.457], [1.324, 9.688, 15.354], [8.992, 4.563, 5.85], [7.952, 6.047, 11.465], [10.44, 6.802, 5.86], [4.709, 3.186, 14.539], [10.389, 5.257, 6.333], [9.312, 2.799, 15.259], [3.793, 6.082, 8.469], [1.281, 0.708, 12.904], [9.397, 3.622, 9.957], [6.345, 1.526, 11.843], [3.939, 5.173, 5.357], [8.042, 10.459, 7.847], [7.034, 8.044, 7.724], [0.086, 0.824, 7.784], [4.993, 6.322, 7.426], [9.786, 8.22, 6.219], [7.77, 4.099, 6.84], [8.57, 9.075, 9.968], [9.235, 4.966, 9.059], [5.185, 10.208, 9.649], [6.305, 4.276, 6.182], [5.329, 0.082, 6.463], [8.938, 3.346, 11.497], [7.97, 1.132, 6.735], [10.423, 5.112, 7.967], [3.671, 9.879, 10.3], [5.389, 10.074, 18.819], [6.609, 3.996, 20.379], [5.835, 7.091, 24.612], [6.06, 2.44, 17.017], [5.634, 1.917, 19.725], [1.833, 5.218, 19.161], [0.385, 8.11, 18.539], [1.866, 7.024, 20.916], [8.598, 1.84, 22.85], [1.878, 8.836, 24.238], [4.464, 0.088, 23.139], [5.946, 7.674, 16.952], [9.711, 3.59, 23.139], [7.91, 5.435, 20.806], [5.876, 5.334, 22.656], [4.406, 7.251, 20.984], [9.452, 6.909, 21.083], [1.829, 4.749, 14.998], [8.277, 7.086, 24.664], [3.025, 0.087, 24.663], [3.349, 5.338, 22.851], [1.422, 10.332, 20.477], [0.584, 7.089, 24.61], [3.232, 1.293, 19.158], [5.835, 3.587, 24.614], [0.627, 8.836, 22.653], [3.025, 3.587, 24.666], [1.877, 5.337, 24.238], [8.276, 0.087, 24.662], [7.13, 8.836, 24.24], [3.573, 8.252, 15.833], [1.878, 1.835, 24.238], [6.714, 5.074, 17.447], [0.626, 5.338, 22.652], [9.064, 5.417, 19.057], [2.748, 8.822, 20.671], [6.924, 7.01, 19.947], [3.348, 1.839, 22.85], [8.6, 8.837, 22.849], [8.597, 5.338, 22.848], [10.4, 5.996, 15.581], [8.253, 2.0, 14.385], [7.366, 8.992, 14.288], [8.259, 1.872, 18.948], [8.276, 3.589, 24.666], [5.876, 1.829, 22.656], [1.881, 8.652, 17.213], [0.625, 1.828, 22.654], [7.586, 7.083, 17.914], [9.046, 3.561, 20.926], [7.128, 1.836, 24.24], [6.205, 8.991, 20.378], [6.996, 0.463, 18.082], [3.381, 5.507, 20.487], [2.311, 4.798, 17.168], [9.633, 3.44, 18.611], [4.463, 3.589, 23.142], [7.373, 2.097, 20.825], [3.025, 7.087, 24.664], [5.876, 8.835, 22.656], [4.407, 10.175, 20.999], [9.714, 0.088, 23.137], [7.128, 5.337, 24.24], [3.348, 8.837, 22.849], [0.585, 3.589, 24.608], [4.463, 7.089, 23.139], [5.836, 0.088, 24.612], [0.584, 0.088, 24.61], [4.103, 3.747, 21.09], [0.325, 6.608, 19.673], [4.202, 0.764, 15.874], [9.714, 7.088, 23.137], [0.347, 4.314, 17.209], [1.272, 0.072, 17.767], [9.489, 10.244, 14.15], [9.914, 4.148, 14.548], [9.718, 7.687, 12.823], [0.528, 0.329, 14.48], [0.155, 1.805, 15.41], [4.531, 2.301, 16.077], [3.2, 3.031, 16.903], [7.344, 0.051, 20.788], [7.01, 7.646, 13.662], [7.673, 0.13, 14.448], [1.61, 0.944, 19.162], [7.663, 9.078, 18.516], [5.144, 3.499, 19.902], [1.504, 6.698, 16.652], [10.416, 8.412, 11.714], [4.594, 0.71, 19.699], [3.088, 8.514, 18.767], [7.07, 3.644, 16.985], [1.136, 5.245, 12.523], [2.545, 3.021, 13.028], [8.918, 6.168, 10.147], [10.27, 7.14, 14.103], [5.199, 5.179, 17.639], [1.178, 4.064, 13.553], [4.451, 4.764, 18.893], [0.643, 2.398, 19.256], [8.936, 6.788, 16.586], [4.206, 5.668, 16.495], [6.529, 0.574, 13.141], [5.712, 7.033, 14.274], [4.838, 7.19, 15.757]]}, "structure_after_r2SCAN": {"cell_angstrom": [10.5, 10.5, 30.0], "elements": "O O O O Si O O Si O O O Si O O Si O O Si O O O O O O O O O O Si O Si O Si O O Si O Si O O O O Si O Si O O Si O O Si Si Si O O Si O O O O O Si Si O Si Si O Si Si Si O O O O O O O O O O O Hf Hf O Hf Hf O O O O O O O O O O O O O Hf O Hf O Hf O O O Hf O O O O Hf O O O O O Hf O Hf O Hf Hf Hf Hf Hf Hf Hf Hf O O O Hf Hf O O Hf O O O Hf O Hf O O O O Be V O V O O Be V V O Be O O Be O Be O O O O Be V O O O O O O V", "tags": "101111010100111100110011010010011000100010010101010101110000000101001001112111112221212111222121222222121211122211112212112111112122122222221112111111111111111111111111111111111", "positions_angstrom": [[1.35, 1.762, 10.175], [8.316, 8.392, 5.512], [4.472, 4.902, 12.472], [8.969, 3.413, 16.616], [0.583, 1.412, 11.574], [8.298, 7.263, 12.531], [6.318, 6.711, 5.334], [4.311, 3.391, 12.996], [1.421, 1.264, 5.588], [6.14, 0.658, 10.497], [6.534, 1.057, 6.013], [5.37, 5.598, 6.026], [5.623, 8.623, 9.842], [4.312, 5.271, 9.79], [10.095, 9.466, 10.555], [10.406, 2.796, 12.183], [9.181, 1.003, 5.654], [1.27, 0.757, 8.885], [9.835, 0.443, 11.26], [7.752, 2.375, 11.478], [0.269, 9.429, 5.788], [5.67, 9.144, 5.82], [7.574, 0.401, 16.044], [3.278, 7.526, 9.018], [2.613, 5.385, 7.629], [6.46, 5.984, 11.136], [7.86, 4.992, 8.19], [8.038, 2.604, 7.371], [4.851, 5.834, 11.233], [3.978, 0.631, 5.789], [2.709, 4.539, 6.244], [8.534, 4.713, 12.206], [4.043, 8.279, 10.231], [3.137, 3.019, 6.542], [5.168, 0.045, 8.086], [8.206, 8.943, 8.413], [0.864, 9.809, 9.563], [0.126, 0.5, 6.171], [1.202, 4.577, 5.652], [2.591, 0.856, 7.958], [5.077, 2.438, 11.954], [9.595, 8.329, 7.834], [6.825, 8.054, 6.095], [4.122, 7.276, 11.494], [2.78, 1.459, 6.457], [1.619, 9.826, 15.295], [8.992, 4.563, 5.85], [8.03, 6.07, 11.461], [10.44, 6.802, 5.86], [4.993, 3.247, 14.459], [10.389, 5.257, 6.333], [9.625, 2.957, 15.169], [3.793, 6.082, 8.469], [1.449, 0.755, 12.799], [9.437, 3.632, 9.943], [6.418, 1.554, 11.807], [3.939, 5.173, 5.357], [8.042, 10.459, 7.847], [7.034, 8.044, 7.724], [0.086, 0.824, 7.784], [4.993, 6.322, 7.426], [9.786, 8.22, 6.219], [7.77, 4.099, 6.84], [8.591, 9.095, 9.968], [9.235, 4.966, 9.059], [5.204, 10.195, 9.646], [6.305, 4.276, 6.182], [5.329, 0.082, 6.463], [9.003, 3.357, 11.485], [7.97, 1.132, 6.735], [10.423, 5.112, 7.967], [3.69, 9.89, 10.3], [5.798, 10.357, 18.719], [7.157, 4.24, 20.27], [6.412, 7.366, 24.492], [6.44, 2.679, 16.93], [6.153, 2.174, 19.615], [2.345, 5.473, 19.032], [0.816, 8.439, 18.471], [2.357, 7.284, 20.777], [9.174, 2.115, 22.729], [2.454, 9.112, 24.118], [5.041, 0.363, 23.019], [6.342, 7.86, 16.864], [10.288, 3.865, 23.018], [8.421, 5.709, 20.724], [6.453, 5.61, 22.536], [4.913, 7.537, 20.866], [9.995, 7.163, 20.966], [2.144, 5.017, 14.864], [8.854, 7.361, 24.544], [3.602, 0.363, 24.542], [3.926, 5.613, 22.73], [1.882, 10.621, 20.362], [1.161, 7.365, 24.49], [3.717, 1.636, 19.143], [6.412, 3.862, 24.493], [1.204, 9.111, 22.533], [3.602, 3.862, 24.546], [2.454, 5.612, 24.118], [8.853, 0.362, 24.542], [7.706, 9.112, 24.119], [3.953, 8.483, 15.763], [2.455, 2.111, 24.118], [7.159, 5.306, 17.306], [1.203, 5.613, 22.532], [9.512, 5.704, 18.931], [3.2, 9.097, 20.594], [7.412, 7.257, 19.885], [3.925, 2.114, 22.729], [9.176, 9.112, 22.729], [9.174, 5.614, 22.728], [10.771, 6.213, 15.523], [8.531, 2.157, 14.328], [7.652, 9.162, 14.158], [8.748, 2.101, 18.854], [8.853, 3.864, 24.546], [6.452, 2.105, 22.536], [2.315, 8.919, 17.148], [1.202, 2.104, 22.534], [8.017, 7.317, 17.835], [9.585, 3.837, 20.801], [7.705, 2.111, 24.12], [6.67, 9.238, 20.244], [7.393, 0.746, 18.019], [3.896, 5.777, 20.373], [2.689, 5.038, 17.044], [10.056, 3.692, 18.527], [5.04, 3.864, 23.022], [7.894, 2.345, 20.73], [3.602, 7.362, 24.543], [6.453, 9.111, 22.536], [4.889, 10.449, 20.902], [10.291, 0.364, 23.017], [7.705, 5.613, 24.12], [3.925, 9.113, 22.729], [1.162, 3.865, 24.488], [5.04, 7.365, 23.019], [6.412, 0.364, 24.492], [1.161, 0.363, 24.49], [4.647, 4.021, 20.988], [0.818, 6.871, 19.516], [4.552, 0.928, 15.954], [10.291, 7.364, 23.017], [0.732, 4.567, 17.103], [1.84, 0.387, 17.644], [9.745, 10.406, 14.198], [10.208, 4.327, 14.476], [9.909, 7.686, 12.732], [0.8, 0.455, 14.422], [0.48, 1.99, 15.286], [4.881, 2.475, 16.053], [3.563, 3.254, 16.852], [7.807, 0.309, 20.655], [7.278, 7.806, 13.581], [7.904, 0.308, 14.388], [2.109, 1.245, 19.065], [8.036, 9.317, 18.434], [5.68, 3.779, 19.803], [1.876, 6.944, 16.586], [10.551, 8.398, 11.61], [5.07, 0.992, 19.631], [3.534, 8.765, 18.692], [7.47, 3.863, 16.886], [1.35, 5.269, 12.353], [2.72, 3.055, 13.095], [8.968, 6.179, 10.132], [10.562, 7.228, 13.979], [5.65, 5.418, 17.525], [1.416, 4.216, 13.515], [5.005, 5.043, 18.832], [1.098, 2.666, 19.125], [9.372, 7.13, 16.518], [4.605, 5.873, 16.415], [6.644, 0.762, 13.203], [5.986, 7.208, 14.177], [5.204, 7.405, 15.689]]}, "run_times": ["melt and quench of 2 cells with the learned potential PET-MAD, 64 runs (177 atoms): 2,160 to 5,797 s each on 4 vCPUs (AMD EPYC, Intel Xeon).", "r²SCAN relaxation, 128 runs (177 atoms): 133 to 955 s each on 16 vCPUs (AMD EPYC, Intel Xeon).", "HSE06 single point, 4 runs (177 atoms): 702 to 1,275 s each on 16 vCPUs (AMD EPYC, Intel Xeon)."]}